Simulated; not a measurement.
{"formula": "Au7Zn2Ga2", "space_group": "C2/m", "property": "optical response and colour of a metal", "method": {"name": "r²SCAN", "program": "dft", "known_error": "In our tests on 21 metals, its reflectance near 633 nm missed the measured one by 4 percentage points in the median, but by 19 to 28 in copper, TiN and AuAl₂, and in an earlier test by 38 in VN."}, "notes": ["The spectrum is that of independent particles, without local fields or spin–orbit coupling. The free electrons' damping isn't calculated, but taken as 0.1 eV. The transitions between bands are smeared by 0.1 eV, and their lifetimes, which would smooth peaks and dips, are left out.", "A reflectance is a flat surface's at normal incidence, and the colour is that of its mirror reflection in daylight. They and ε are means over polarisations. The film is free-standing and has that mean ε, and the sunlight is AM1.5G. The sphere is far smaller than the wavelength, and a value for a range is a mean over photon energy.", "r²SCAN puts the filled d bands of Au too high, so any transitions from them begin too low, in a true metal by some tenths of an eV.", "The lowest plasmon is taken as the first energy at which ε₁ rises through zero with an ε₂ under 2, or under 5 if that zero is sharp."], "structure": {"cell": {"a": 6.037, "b": 9.525, "c": 6.969, "beta": 101.57}, "sites": [["Au", "2a", 0, 0, 0], ["Au", "4i", 0.4412, 0, 0.2165], ["Au", "8j", 0.1878, 0.2539, 0.1946], ["Zn", "4h", 0, 0.3099, 0.5], ["Ga", "4i", 0.1174, 0, 0.6661]], "relaxed_in": "r²SCAN", "starting_structure": "a calculated one from the Alexandria database"}, "values": {"unscreened_plasma_energy_of_free_electrons_eV": 4.88, "least_unscreened_plasma_energy_over_polarisations_eV": 4.46, "polarisation_of_plasmon_and_onset": "in the direction in which the crystal conducts best", "lowest_plasmon_eV": null, "interband_onset_eV": null, "reflectance_percent": {"450 nm": 63, "550 nm": 67, "633 nm": 70, "650 nm": 70}, "permittivity_at_633_nm": {"ε1": -14, "ε2": 22}, "interband_ε2": {"0.5 eV": 86, "0.75 eV": 74, "1 eV": 53, "1.25 eV": 36, "1.5 eV": 32, "2 eV": 20, "3 eV": 8.9, "5 eV": 5.2}, "plasmonic_quality_−ε1/ε2_at_633_nm": 0.67, "colour_CIELAB": {"L*": 86, "a*": 0, "b*": 4, "C*": 4}, "sunlight_absorbed_by_an_opaque_piece_percent": 30, "daylight_through_a_10_nm_film_percent": 22, "width_of_hyperbolic_range_eV": 0.0, "absorption_of_a_small_sphere_in_water_um2_per_um3": {"400 to 700 nm": 17, "700 to 1350 nm": 3.6}, "mean_interband_ε2_from_800_to_2500_nm": 54}, "ground_state": {"method": "r²SCAN", "program": "dft", "energy_above_hull_meV_per_atom": 73, "magnetic_order": "none"}, "notes_on_the_results": {"notes": ["The free electrons' plasma energy is 4.88 eV (5.3 at 30° from c, 4.8 at 19° from a and 4.5 along b). The plasmon is given for light polarised in the direction in which the crystal conducts best. That polarisation's ε₁ first rises through zero at 10.72 eV, but with an ε₂ of 2.1 that is too damped to count as a plasmon. With such a loss a zero counts only if its width is under a fifth of its energy, and this one's width is 9.00 eV. That polarisation has no plasmon up to 21 eV.", "For light polarised in the direction in which the crystal conducts best, the ε₂ of the transitions between bands is already over 1 at 0.3 eV, the lowest energy that is looked at, so no onset is given.", "At 633 nm, depending on the polarisation, the reflectance runs from 65 to 73%, a contrast of 8 points.", "The absorption of a small sphere of it in water has no strong, clear peak between 0.5 and 5 eV, but rises to 96 μm² per μm³ by 5 eV. The sphere's plasmon needs ε₁ near −3.5 and a small ε₂."]}, "run_times": {"this_property": ["r²SCAN single point with independent-particle optics (11 atoms, 360 k-points, 180-point k-mesh for the optics, 151 bands, k·p interpolation between the k-points): 79 s on 16 vCPUs (Intel Xeon)."]}}